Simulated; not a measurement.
{"formula": "V6AlSn", "space_group": "Pm-3", "property": "altermagnetism and spin splitting", "method": {"name": "r²SCAN", "program": "dft", "known_error": "Its classing of a given order agreed with a second analysis for all 137 antiferromagnets in our tests, so it is as sure as the calculated order and structure."}, "notes": ["The values leave out spin–orbit coupling.", "The remaining notes are on the crystal's structure and ground state.", "r²SCAN can give a metal moments that are too large, or that the real one lacks, and can choose the wrong order."], "caution": "The crystal's structure or ground state is in some doubt; see the notes after the results.", "structure": {"cell": {"a": 4.94}, "sites": [["V", "6f", 0.2429, 0, 0.5], ["Al", "1a", 0, 0, 0], ["Sn", "1b", 0.5, 0.5, 0.5]], "relaxed_in": "r²SCAN", "starting_structure": "a calculated one from the Materials Project"}, "values": {"is_altermagnet": false, "largest_spin_moment_within_a_sphere_μB": 1.32}, "ground_state": {"method": "r²SCAN", "program": "dft", "energy_above_hull_meV_per_atom": 59, "magnetic_order": "antiferromagnetic"}, "notes_on_the_results": {"notes": ["In the calculated order, spins are opposed in all of the V–V pairs at 2.40 Å and in all at 2.54 Å. The real crystal's pattern can be another.", "It isn't an altermagnet, since an inversion takes one spin's atoms to the other's, which makes the two spins' bands the same at every k-point. None of the orders that were searched is one.", "The remaining notes are on the crystal's structure and ground state.", "In its magnetic order, a distortion strains the crystal by up to 0.6% and shifts atoms by up to 0.05 Å, which is averaged out in the structure that is given."]}}